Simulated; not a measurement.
{"material": "amorphous Si₁₉Sb₆Te₅₁.₈Se₂₃.₂", "family": "chalcogenide glasses", "design": {"Ge": 0, "As": 0, "Sb": 6, "Si": 19, "Ga": 0, "chalcogens": {"Te": 69, "Se": 31}}, "nominal_atomic_percent": {"Si": 19, "Sb": 6, "Te": 51.75, "Se": 23.25}, "method": "A learned potential (a NEP fitted to r²SCAN-D3) cooled 16 melts of about 400 atoms from 1400 K at 0.5 K/ps in LAMMPS. The melts were cooled under 0.1 GPa, which was then released. The densities and neighbours are the potential's, at 300 K, over the 16 that stayed amorphous. The mean coordination counts an atom's neighbours, which lie within 1.18 times the sum of the covalent radii. The neighbours are counted in the same way. The rest are means over small cells, which the potential quenched faster. r²SCAN-D3 in the DFT code relaxed the atoms without spin, in a cell whose volume the potential had set, and HSE06 was run on the result. A gap lies between a cell's highest filled and lowest empty levels at Γ. The gap without tail states leaves about four orbitals per hundred atoms out of each band. The formation energy is from the elements' crystals, with no correction. The quench is many orders of magnitude faster than any real melt's, and the glass has no hydrogen or pores, so a deposited film may be denser or lighter. This composition may crystallise or unmix when it is really melted. In tests r²SCAN-D3 lowered the potential's resting cells by 20 to 75 meV/atom, so the potential's structures are approximate. No glass with Sb and without Ge was compared with measurements. In such selenides this potential has given Sb four Se at 2.72 Å, where measured Ge–Ga–Sb–Se glasses have three at 2.58 Å, so this network may be its artefact.", "check_against_measurements": {"summary": "This method's density was compared with 44 bulk chalcogenide glasses. It was 5% low on average and 12% low at worst, and a change between any two was off by 4.4% (root mean square). Between like glasses of one series it did no better than keeping the volume of an atom constant. The error follows the composition, for a reason that is unchecked. Ge–As–Se glasses with at most 25% Ge and at least 60% Se were 6 to 10% too light and GeS₂ 12%, while selenides with 33 to 40% Ge were within 2%, glasses with Ga within about 3%, and tellurides 0 to 5% too light. The number density is the same quantity over the known mean mass, so it has the same errors. No deposited film was compared, and nor was any gap, formation energy or coordination number.", "properties": {"density": {"bar": "met", "least_change_taken_as_resolved": "13%"}, "number density": {"bar": "met", "least_change_taken_as_resolved": "13%"}}}, "density_g_per_cm3": {"mean": 4.536, "standard_error": 0.009}, "atoms_per_nm3": {"mean": 28.148, "standard_error": 0.055}, "mean_coordination": {"mean": 2.54, "standard_error": 0.006}, "formation_energy_ev_per_atom": {"mean": -0.093, "standard_error": 0.002}, "r2scan_gap_ev": {"mean": 0.406, "standard_error": 0.134}, "r2scan_gap_without_tail_states_ev": {"mean": 1.309, "standard_error": 0.047}, "hse06_gap_ev": {"mean": 0.633, "standard_error": 0.181}, "hse06_gap_without_tail_states_ev": {"mean": 1.717, "standard_error": 0.055}, "each_glass_density_g_per_cm3": [4.535, 4.542, 4.537, 4.578, 4.584, 4.508, 4.529, 4.528, 4.516, 4.498, 4.533, 4.632, 4.527, 4.502, 4.526, 4.494], "neighbours": {"Sb": {"Sb": {"number": 0.01, "distance_angstrom": 3.054}, "Si": {"number": 0.008, "distance_angstrom": 2.626}, "Se": {"number": 0.651, "distance_angstrom": 2.672}, "Te": {"number": 2.724, "distance_angstrom": 2.916}}, "Si": {"Sb": {"number": 0.002, "distance_angstrom": 2.626}, "Si": {"number": 0.082, "distance_angstrom": 2.359}, "Se": {"number": 2.183, "distance_angstrom": 2.299}, "Te": {"number": 1.732, "distance_angstrom": 2.534}}, "Se": {"Sb": {"number": 0.168, "distance_angstrom": 2.672}, "Si": {"number": 1.784, "distance_angstrom": 2.299}, "Te": {"number": 0.052, "distance_angstrom": 2.649}}, "Te": {"Sb": {"number": 0.316, "distance_angstrom": 2.916}, "Si": {"number": 0.636, "distance_angstrom": 2.534}, "Se": {"number": 0.024, "distance_angstrom": 2.649}, "Te": {"number": 1.17, "distance_angstrom": 2.846}}}, "small_cells": {"asked": 6, "relaxed": 6, "with_hse06": 6, "whose_relaxation_ended_early": 0, "with_crystalline_order": 0}, "run_times": ["a learned potential's quench at 0.5 K/ps in LAMMPS, 4 melts to a run, 4 runs (400 atoms): 5,514 to 6,146 s each on 4 vCPUs (AMD EPYC).", "a learned potential's quench of 6 small cells in LAMMPS (77 atoms): 187 s on 4 vCPUs (AMD EPYC).", "r²SCAN-D3 relaxation, 6 runs (77 to 82 atoms): 105 to 981 s each on 16 vCPUs (AMD EPYC, Intel Xeon).", "r²SCAN-D3 single point, 6 runs (77 to 82 atoms): 13 to 35 s each on 16 vCPUs (AMD EPYC, Intel Xeon).", "HSE06 single point, 6 runs (77 to 82 atoms): 43 to 91 s each on 16 vCPUs (Intel Xeon)."]}